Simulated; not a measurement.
{"formula": "SrZnAsBr", "space_group": "R-3m", "property": "orbital make-up of the electronic states", "method": {"name": "r²SCAN+rVV10, with Löwdin's projections of the states", "program": "our DFT code", "known_error": "In our tests on 61 crystals, our DFT code and VASP agreed within 0.05 eV on a centre and 1 point on a share nine times in ten, but another choice of orbitals often changes a share by 10 to 60% of itself, and typically moves a centre by 0.1 eV, or by 0.3 for an early metal's d and 0.7 for a metal's p."}, "notes": ["Our DFT code projects the states on free atoms' orbitals, made orthogonal by Löwdin's method, and our own script averages over energy, so counts and shares are approximate.", "A shell's centre is the mean energy of the middle 80% of its filled states, over all its element's atoms, and its marks are the means around their 10% and 90% points. Its count includes its share of the bonds, so a formally empty shell has one too.", "In our tests against measurement (in arXiv:1505.05245 and arXiv:2007.11150), r²SCAN put the d states of Zn and Cd 1.6 to 3.2 eV too high.", "Energies are from the valence-band top, and states are counted down to −17 eV. A shell may have gaps between its marks, so its centre is a mean and needn't be a level. Weight in a distant band can pull a mark far out, and the centre too.", "The shares of the highest filled and the lowest empty state are means over any states that are degenerate with them. Those within 0.3 eV can differ, since a flatter band nearby can outweigh that state.", "The empty d shell of Sr is projected on for the shares, and not for the counts.", "The d shell of Sr is wide enough to take in part of the neighbours' states, so its weight in the filled states can be too high.", "These states are calculated without spin–orbit coupling, which would split Br 4p."], "caution": "Some of these results are doubtful; see the notes after them.", "structure": {"cell": {"a": 4.266, "c": 41.051}, "sites": [["Sr", "6c", 0, 0, 0.0876], ["Zn", "6c", 0, 0, 0.3107], ["As", "6c", 0, 0, 0.3733], ["Br", "6c", 0, 0, 0.2041]], "relaxed_in": "r²SCAN+rVV10", "starting_structure": "a calculated one from the Alexandria database"}, "values": {"filled_shells": {"Zn 3d": {"electrons_per_atom": 10.0, "centre_eV": -6.97, "lower_mark_eV": -7.2, "upper_mark_eV": -6.7}, "As 4s": {"electrons_per_atom": 1.8, "centre_eV": -10.55, "lower_mark_eV": -11.3, "upper_mark_eV": -6.5}, "As 4p": {"electrons_per_atom": 4.8, "centre_eV": -2.27, "lower_mark_eV": -5.0, "upper_mark_eV": -0.7}, "Br 4p": {"electrons_per_atom": 5.7, "centre_eV": -3.29, "lower_mark_eV": -4.0, "upper_mark_eV": -2.8}}, "shares_within_0.3_eV_of_the_valence_band_top_percent": {"As 4p": 82, "Sr 4d": 9, "Zn 3d": 4, "Br 4p": 2, "the rest": 3}, "shares_within_0.3_eV_of_the_conduction_band_bottom_percent": {"As 4s": 12, "Sr 4d": 7, "As 4p": 6, "the rest": 75}, "shares_of_the_highest_filled_state_percent": {"As 4p": 83, "Sr 4d": 8, "Zn 3d": 4, "Br 4p": 3, "the rest": 2}, "shares_of_the_lowest_empty_state_percent": {"As 4s": 12, "Sr 4d": 5, "the rest": 81}}, "ground_state": {"method": "r²SCAN+rVV10", "program": "our DFT code", "energy_above_hull_meV_per_atom": 44, "magnetic_order": "none"}, "notes_on_the_results": {"notes": ["The rest of the states lies in shells that aren't named, such as most elements' outer s, or in no orbital, as between the atoms. At the conduction-band bottom it is so large that the named shells are a poor description. Most metals' empty p shells aren't projected on, so their neighbours' counts and shares take in part of that weight.", "The remaining notes are on the crystal's structure and ground state.", "At its size, the gap in r²SCAN+rVV10 is typically 20 to 40% too narrow, by our tests, and can be under half the real one."]}, "run_times": {"this_property": ["Our DFT code, r²SCAN+rVV10 single point with density of states, 2 runs (8 atoms, 8×8×8 k-mesh, 15×15×15 k-mesh for the density of states): 33 to 43 s each on 16 vCPUs (Intel Xeon).", "Of these, the runs added for the analysis of the shells (methods run: r²SCAN+rVV10) used 11 vCPU-minutes.", "Of these, the runs added for the analysis of the band edges (methods run: r²SCAN+rVV10) used 8.8 vCPU-minutes.", "A calculation may also rest on runs that weren't added for it."]}}